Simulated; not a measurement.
{"formula": "TaIrAl", "space_group": "P-62m", "property": "relaxed structure and formation energy", "method": {"name": "r²SCAN", "program": "dft", "known_error": "On alloys and other crystals with few anions or none in our tests, it missed measured formation enthalpies by 0.05 eV per atom and volumes by 1.5% on average. Its competing phases and elements may have used any of our builds. Put on one zero, their energies agreed within 0.13 meV per atom in nine of ten, but about one magnetic run in fifty ended in another state."}, "notes": ["A learned potential took the relaxation's first steps, and DFT finished it. No distortion of lower symmetry was looked for, except any that an order of spins or orbitals brings, so the crystal may be unstable against one.", "The values with spin–orbit coupling rest on a further run, with no atom moved. All the others leave it out.", "The hull is built from a list of measured and predicted phases of these elements, in the same method. Most of those were relaxed by a learned potential and then loosely by DFT, which in a few left the potential's cell as it was.", "In our tests the cohesive energies of 22 transition metals missed by 0.4 eV per atom on average, and a compound carries its elements' errors in proportion.", "The states at the Fermi level are averaged over about 0.1 eV.", "A label such as Ir1 counts that element's sites, in the structure's order.", "The formation energy is relative to bcc Ta, fcc Ir and fcc Al.", "Our list of phases has no other structure of this formula, so none was compared."], "structure": {"cell": {"a": 7.434, "c": 2.919}, "sites": [["Ta", "3f", 0.3715, 0, 0], ["Ir", "1a", 0, 0, 0], ["Ir", "2d", "1/3", "2/3", 0.5], ["Al", "3g", 0.7119, 0, 0.5]], "relaxed_in": "r²SCAN", "before_relaxation": {"source": "a calculated one from the Open Quantum Materials Database", "space_group": "P-62m", "cell": {"a": 7.474, "c": 2.94}, "sites": [["Ta", "3f", 0.3711, 0, 0], ["Ir", "1a", 0, 0, 0], ["Ir", "2d", "1/3", "2/3", 0.5], ["Al", "3g", 0.7118, 0, 0.5]]}}, "values": {"formation_energy_eV_per_atom": -0.723, "energy_above_hull_meV_per_atom": 53, "cohesive_energy_eV_per_atom": 6.95, "band_gap_eV": 0.0, "states_at_fermi_level_per_eV_per_atom": 0.37, "unenhanced_sommerfeld_coefficient_mJ_per_K2_per_mol_of_atoms": 0.88, "density_g_per_cm3": 14.27, "volume_Å3_per_atom": 15.52, "magnetic_order": "none", "formation_energy_with_spin_orbit_eV_per_atom": -0.725, "band_gap_with_spin_orbit_eV": 0.0, "states_at_fermi_level_with_spin_orbit_per_eV_per_atom": 0.38, "dimensions_of_bonding": 3, "is_polar": false, "nearest_neighbours_Å": {"Ir–Al": 2.59, "Ta–Ir": 2.76}, "neighbours": {"Ta": "5 Ir (1 at 2.76 and 4 at 2.77 Å), 6 Al (4 at 2.90 and 2 at 2.92 Å) and 2 Ta at 2.92 Å", "Ir1": "6 Al at 2.59 Å, 3 Ta at 2.76 Å and 2 Ir at 2.92 Å", "Ir2": "3 Al at 2.66 Å, 6 Ta at 2.77 Å and 2 Ir at 2.92 Å", "Al": "4 Ir (2 at 2.59 and 2 at 2.66 Å), 6 Ta (4 at 2.90 and 2 at 2.92 Å) and 2 Al at 2.92 Å [anticuboctahedron]"}, "lowest_mixture_of_other_formulas": [{"formula": "IrAl", "space_group": "Pm-3m", "share_of_atoms": 0.417, "formation_energy_eV_per_atom": -1.037, "structure_is_from": "the Materials Project"}, {"formula": "Ta3Ir", "space_group": "Pm-3n", "share_of_atoms": 0.333, "formation_energy_eV_per_atom": -0.542, "structure_is_by_analogy": true}, {"formula": "Ta2IrAl3", "space_group": "P6_3/mmc", "share_of_atoms": 0.25, "formation_energy_eV_per_atom": -0.652, "structure_is_by_analogy": true}], "energy_above_that_mixture_meV_per_atom": 53}, "notes_on_the_results": {"notes": ["The relaxed crystal is itself among the listed phases, one from OQMD.", "No lower state came from starting with parallel spins."]}, "run_times": {"relaxation_and_ground_state": ["The learned potential PET-MAD, first guess at the structure, which DFT may not use (9 atoms): 18 s on 4 vCPUs (AMD EPYC).", "r²SCAN single point, 5 runs (9 atoms): from 12 s (300 k-points, light settings) to 26 s (833 k-points) on 4 vCPUs (Intel Xeon), summing to 1.7 min.", "r²SCAN relaxation (9 atoms, 325 k-points, 5 steps): 23 s on 4 vCPUs (Intel Xeon).", "r²SCAN single point with band energies (9 atoms, 378 k-points, bands at 156 k-points): 17 s on 16 vCPUs (Intel Xeon).", "r²SCAN single point with density of states (9 atoms, 160 k-points, 1,280-point k-mesh for the density of states): 28 s on 4 vCPUs (Intel Xeon).", "r²SCAN+SOC single point with density of states (9 atoms, 160 k-points, 1,280-point k-mesh for the density of states): 35 s on 16 vCPUs (Intel Xeon).", "Together these used 25 vCPU-minutes."]}}